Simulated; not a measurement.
{"formula": "Sc3VC4", "space_group": "Immm", "property": "relaxed structure and formation energy", "method": {"name": "r²SCAN", "program": "dft", "known_error": "On magnetic metals in our tests, it missed measured formation enthalpies by 0.08 eV per atom and volumes by 2% on average. Its competing phases and elements may have used any of our builds. Put on one zero, their energies agreed within 0.13 meV per atom in nine of ten, but about one magnetic run in fifty ended in another state."}, "notes": ["A learned potential took the relaxation's first steps, and DFT finished it. No distortion of lower symmetry was looked for, except any that an order of spins or orbitals brings, so the crystal may be unstable against one.", "The hull is built from a list of measured and predicted phases of these elements, in the same method. Most of those were relaxed by a learned potential and then loosely by DFT, which in a few left the potential's cell as it was.", "In our tests the cohesive energies of 22 transition metals missed by 0.4 eV per atom on average, and a compound carries its elements' errors in proportion.", "The states at the Fermi level are averaged over about 0.1 eV.", "A label such as Sc1 counts that element's sites, in the structure's order.", "The formation energy is relative to hcp Sc (ferromagnetic in r²SCAN, unlike the real metal; the moments lower that metal by about 40 meV per Sc atom), bcc V and graphite.", "Our list of phases has no other structure of this formula, so none was compared."], "caution": "Some of these results are doubtful; see the notes after them.", "structure": {"cell": {"a": 3.433, "b": 4.489, "c": 12.101}, "sites": [["Sc", "2a", 0, 0, 0], ["Sc", "4j", 0.5, 0, 0.3101], ["V", "2c", 0.5, 0.5, 0], ["C", "8l", 0, 0.3377, 0.3748]], "relaxed_in": "r²SCAN", "before_relaxation": {"source": "a calculated one, made by putting other elements into a structure from the Materials Project or the Crystallography Open Database and relaxing it with the learned potential PET-OMat", "space_group": "Immm", "cell": {"a": 3.443, "b": 4.489, "c": 12.11}, "sites": [["Sc", "2a", 0, 0, 0], ["Sc", "4j", 0.5, 0, 0.3102], ["V", "2c", 0.5, 0.5, 0], ["C", "8l", 0, 0.3363, 0.376]]}}, "values": {"formation_energy_eV_per_atom": -0.57, "energy_above_hull_meV_per_atom": 54, "cohesive_energy_eV_per_atom": 6.47, "band_gap_eV": 0.0, "states_at_fermi_level_per_eV_per_atom": 0.33, "unenhanced_sommerfeld_coefficient_mJ_per_K2_per_mol_of_atoms": 0.77, "density_g_per_cm3": 4.16, "volume_Å3_per_atom": 11.66, "magnetic_order": "antiferromagnetic", "kind_of_order_is_decided_in_this_method": true, "net_moment_μB_per_formula_unit": 0.0, "dimensions_of_bonding": 3, "is_polar": false, "nearest_neighbours_Å": {"C–C": 1.46, "V–C": 2.14, "Sc–C": 2.35}, "neighbours": {"Sc1": "8 C at 2.40 Å, 4 V at 2.83 Å and 6 Sc (4 at 3.21 and 2 at 3.43 Å)", "Sc2": "6 C (2 at 2.35 and 4 at 2.42 Å), 2 V at 2.87 Å and 8 Sc (4 at 3.18, 2 at 3.21 and 2 at 3.43 Å)", "V": "4 C at 2.14 Å and 8 Sc (4 at 2.83 and 4 at 2.87 Å)", "C": "1 C at 1.46 Å, 1 V at 2.14 Å and 5 Sc (1 at 2.35, 2 at 2.40 and 2 at 2.42 Å)"}, "shortest_distances_of_other_pairs_Å": {"V–V": 3.43}, "lowest_mixture_of_other_formulas": [{"formula": "ScVC2", "space_group": "P6_3/mmc", "share_of_atoms": 0.5, "formation_energy_eV_per_atom": -0.65, "structure_is_by_analogy": true}, {"formula": "Sc15C19", "space_group": "P4/mnc", "share_of_atoms": 0.274, "formation_energy_eV_per_atom": -0.563, "structure_is_from": "the Materials Project"}, {"formula": "Sc4C3", "space_group": "I-43d", "share_of_atoms": 0.226, "formation_energy_eV_per_atom": -0.641, "structure_is_from": "the Materials Project"}], "energy_above_that_mixture_meV_per_atom": 54}, "notes_on_the_results": {"notes": ["Through its 8 C, Sc1 shares faces with 2 Sc, edges with 8 Sc and 4 V, and corners with 8 Sc. Through its 6 C, Sc2 shares edges with 10 Sc and 2 V, and corners with 4 Sc (Sc–C–Sc 154°) and 2 V. Through its 4 C, V shares edges with 8 Sc, and corners with 4 Sc.", "Only some starts reach its moments, and DFT often gives such a metal moments that the real one lacks, so this one's may not be real."]}, "run_times": {"relaxation_and_ground_state": ["r²SCAN single point, 14 runs: from 5 s (8 atoms, 320 k-points, light settings) to 2.6 min (16 atoms, 525 k-points, spin-polarised) on 4 vCPUs, summing to 5.5 min.", "r²SCAN single point (16 atoms, 240 k-points, spin-polarised, light settings): 7 s on 16 vCPUs (AMD EPYC).", "r²SCAN relaxation, 5 runs (spin-polarised): from 19 s (8 atoms, 405 k-points, 6 steps) to 2.2 min (8 atoms, 405 k-points, 7 steps) on 4 vCPUs, summing to 5.0 min.", "r²SCAN single point with band energies (16 atoms, 525 k-points, bands at 369 k-points, spin-polarised): 4 s on one H100 GPU.", "Together these used 44 vCPU-minutes and 4 s of an H100."]}}